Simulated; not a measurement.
{"reaction": "CrF3 → CrF2 + F", "what": "Loss of F from chromium trifluoride as a radical, in the gas", "about": "Each species is calculated as one uncharged molecule in vacuum, in its lowest form found, whatever its form in a real solid, liquid or vapour. Molecules are chosen to fill series, and some have never been made.", "series": ["Loss of F from MF3 as a radical, in the gas", "Loss of X from CrX3 as a radical, in the gas", "Loss of F from CrFₙ as a radical, in the gas"], "method": {"program": "The DFT code, in Gaussian basis sets, with all electrons and scalar relativity (X2C).", "structures": "Shapes, conformers and spins were searched with the learned potential OrbMol-v2. The lowest few of each spin were then relaxed in PBE0-D3(BJ), which also gave the harmonic vibrations. That used x2c-TZVPPall on C and H, and the energies' basis on other atoms.", "energies": "Single points on those structures, each with a search for lower electronic states, in x2c-TZVPPall (quadruple zeta from K on) with added diffuse functions, and with no counterpoise correction. Open shells are unrestricted, and so is a singlet where that lowers it. Each species has the spin that is lowest in ωB97M-V, which is the main method. ωB97M(2) is a double hybrid. Its second-order term can fail badly for a partly filled d shell, above all in the first row.", "CCSD(T)": "On restricted Hartree–Fock orbitals, in x2c-TZVPPall, plus MP2's change on going to x2c-QZVPPall with added diffuse functions. Hf to Hg instead have cc-pwCVTZ-PP and cc-pwCVQZ-PP, with core potentials. The valence is correlated, with any shells just under it, and the rest is frozen. It isn't extrapolated to a complete basis.", "thermal_terms": "An ideal gas at 1 bar, of rigid rotors with PBE0-D3(BJ)'s unscaled harmonic vibrations. The entropy of modes under about 100 cm⁻¹ is damped by Grimme's formula. Only one conformer counts, so entropies and free energies of floppy molecules are rough. All the methods share these terms, and the spin–orbit shift.", "charges_and_bond_orders": "Intrinsic charges and spin populations come from the DFT code's own form of intrinsic atomic orbitals, and bond orders are Wiberg–Mayer indices in similar orbitals.", "spin_orbit_coupling": "Only degenerate radicals' first-order lowering is counted, from their PBE0 orbitals, or for a free atom from the DFT code's built-in PBE atom."}, "check_against_measurements": "On 30 measured transition metals' bond enthalpies (nearly all to F, Cl or methyl, and none of them to Zr or Hf), ωB97M-V is off by a mean of 18 kJ/mol (4.8%), and passes the marks that were set beforehand. Its changes between like molecules are 23% off, and 47 of the 49 clear ones have the right sign. The other methods' mean errors are PBE0-D3(BJ) 3.7%, r²SCAN-D4 6.2%, ωB97M(2) 5.3%, CCSD(T) 3.8% on 25. CCSD(T)'s leaves out 1 case with a free Cu atom or opposed spins, withheld by a rule made after this check showed that such values can be far off.", "check_of_the_search": "Of 139 random reactions that were searched again, with 2.5 times the effort and other random starts, 0 of 263 species and 2 of 32 saddles came out over 4 kJ/mol lower. The largest fall in a barrier was 41 kJ/mol (13%). The reaction enthalpies moved by a mean of 0.1 kJ/mol (0.04%). That leaves out 1 whose repeat hadn't ended.", "products_less_reactants": {"enthalpy_at_298_K_kJ_per_mol": {"ωB97M-V": 443.6, "PBE0-D3(BJ)": 442.4, "r²SCAN-D4": 470.1, "ωB97M(2)": 455.6, "CCSD(T)": 449.2}, "agreement": "The 5 values agree on its sign. They span 28 kJ/mol, or 6% of ωB97M-V's.", "its_parts_kJ_per_mol": {"ωB97M-V electronic energy": 449.4, "spin–orbit shift": -1.7, "PBE0-D3(BJ) zero-point energy": -7.3, "heating to 298 K": 3.2}, "PBE0-D3(BJ)_entropy_at_298_K_J_per_mol_K": 137, "ωB97M-V_Gibbs_energy_at_1_bar_kJ_per_mol": {"298 K": 403, "500 K": 375, "700 K": 347}, "D3(BJ)_dispersion's_part_of_PBE0's_value_kJ_per_mol": 1.6}, "the_broken_bond_in_PBE0-D3(BJ)": {"ligand": "F", "distances_Å": {"Cr–F": 1.722}, "bond_order": 0.76, "relaxed_force_constant_N_per_m": 458, "ligand's_intrinsic_charge_e": -0.53, "ligand's_Bader_charge_e": -0.64, "electronic_energy_to_part_the_unrelaxed_fragments_kJ_per_mol": 458, "their_relaxation_afterwards_kJ_per_mol": {"the rest": -10, "the ligand": 0}}, "ceilings_on_the_rate": {"method": "A rough ceiling, as no path was searched: the equilibrium constant, times the rate at which the two products would rejoin if every collision of hard spheres 5 Å across did so, and at most kT/h. A barrier to rejoining, a change of spin or the need to line up makes the real rate lower, perhaps by powers of ten. It's the forward rate alone, in the high-pressure limit, so a small molecule at a reactor's pressure can be far slower, and a surface far faster. The rates aren't checked against measurements, and an error of 10 kJ/mol changes one 8-fold at 300 °C. The methods share their entropies, whose error can be tenfold too, and isn't in the spread.", "200 °C": {"log10_of_the_rate_per_s": {"ωB97M-V": -31.8, "PBE0-D3(BJ)": -31.7, "r²SCAN-D4": -34.7, "ωB97M(2)": -33.1, "CCSD(T)": -32.4}, "spread_across_methods_in_powers_of_ten": 3.1, "in_ωB97M-V": {"set_by": "the products' parting", "ΔH_kJ_per_mol": 444, "log10_of_the_prefactor_of_exp(−ΔH/RT)_per_s": 17.2}}, "300 °C": {"log10_of_the_rate_per_s": {"ωB97M-V": -23.3, "PBE0-D3(BJ)": -23.2, "r²SCAN-D4": -25.7, "ωB97M(2)": -24.4, "CCSD(T)": -23.8}, "spread_across_methods_in_powers_of_ten": 2.5, "in_ωB97M-V": {"set_by": "the products' parting", "ΔH_kJ_per_mol": 444, "log10_of_the_prefactor_of_exp(−ΔH/RT)_per_s": 17.2}}, "400 °C": {"log10_of_the_rate_per_s": {"ωB97M-V": -17.3, "PBE0-D3(BJ)": -17.2, "r²SCAN-D4": -19.3, "ωB97M(2)": -18.2, "CCSD(T)": -17.7}, "spread_across_methods_in_powers_of_ten": 2.2, "in_ωB97M-V": {"set_by": "the products' parting", "ΔH_kJ_per_mol": 444, "log10_of_the_prefactor_of_exp(−ΔH/RT)_per_s": 17.2}}}, "species": [{"species": "CrF3", "name": "chromium trifluoride", "formula": "CrF3", "spin": "quartet", "⟨S²⟩_in_ωB97M-V": 3.769, "spins_tried": ["doublet", "quartet"], "electronic_energies_of_other_low_spins_over_this_one_kJ_per_mol": {"broken-symmetry doublet (a mixture of spins, with ⟨S²⟩ = 1.75 in ωB97M-V)": {"ωB97M-V": 83.2, "PBE0-D3(BJ)": 76.3, "r²SCAN-D4": 51.7, "ωB97M(2)": 80.4}}, "starts_relaxed": {"by the learned potential": 22, "by DFT, until clearly higher": 10}, "in_PBE0-D3(BJ)": {"bonds_to_the_centre": [{"ligand": "F", "count": 3, "distances_Å": {"Cr–F": 1.722}, "bond_order": 0.76, "relaxed_force_constant_N_per_m": 458, "ligand's_intrinsic_charge_e": -0.53}], "angles_degrees": {"F–Cr–F": [120]}, "centre's_charge_e": {"intrinsic": 1.6, "Bader": 1.91}, "centre's_intrinsic_spin_population": 2.99, "dipole_moment_D": 0.01, "highest_filled_level_eV": -9.14, "orbital_gap_eV": 5.53, "zero_point_energy_kJ_per_mol": 16.2, "entropy_at_298_K_J_per_mol_K": 306, "strongest_harmonic_infrared_bands_[cm⁻¹,km/mol]": [[103, 48], [184, 22], [778, 482]], "atoms_Å": "Cr 0.000 0.000 0.000; F 0.342 1.026 -1.340; F 1.225 -0.328 1.166; F -1.564 -0.700 0.173"}}, {"species": "CrF2", "name": "chromium difluoride", "formula": "CrF2", "spin": "quintet", "⟨S²⟩_in_ωB97M-V": 6.012, "spins_tried": ["singlet", "triplet", "quintet"], "starts_relaxed": {"by the learned potential": 22, "by DFT, until clearly higher": 10}, "in_PBE0-D3(BJ)": {"bonds_to_the_centre": [{"ligand": "F", "count": 2, "distances_Å": {"Cr–F": 1.765}, "bond_order": 0.67, "relaxed_force_constant_N_per_m": 386, "ligand's_intrinsic_charge_e": -0.62}], "angles_degrees": {"F–Cr–F": [138]}, "centre's_charge_e": {"intrinsic": 1.25, "Bader": 1.42}, "centre's_intrinsic_spin_population": 3.98, "dipole_moment_D": 2.72, "highest_filled_level_eV": -7.4, "orbital_gap_eV": 4.44, "zero_point_energy_kJ_per_mol": 8.9, "entropy_at_298_K_J_per_mol_K": 284, "strongest_harmonic_infrared_bands_[cm⁻¹,km/mol]": [[122, 28], [630, 58], [741, 237]], "atoms_Å": "Cr 0.000 0.000 0.000; F -0.973 0.320 1.437; F 0.557 -1.405 -0.912"}}, {"species": "F", "name": "fluorine atom", "formula": "F", "smiles": "[F]", "spin": "doublet", "⟨S²⟩_in_ωB97M-V": 0.752}], "run_times": ["search over shapes, conformers and spins, with the learned potential OrbMol-v2, 2 runs (3 to 4 atoms): 15 to 18 s each on 4 vCPUs (AMD EPYC).", "PBE0-D3(BJ) relaxations and vibrations, in the DFT code, 3 runs (1 to 4 atoms): 4 to 968 s each on 4 vCPUs (AMD EPYC).", "single points in four functionals, with PBE0's charges and bond orders, in the DFT code, 4 runs (1 to 4 atoms): 3 to 155 s each on 4 vCPUs (AMD EPYC).", "CCSD(T) in a triple-zeta basis, and MP2 in a quadruple-zeta one, in the DFT code (4 atoms): 222 s on 8 vCPUs (AMD EPYC).", "CCSD(T) in a triple-zeta basis, and MP2 in a quadruple-zeta one, in the DFT code, 2 runs (1 to 3 atoms): 4 to 62 s each on 4 vCPUs (AMD EPYC).", "PBE0-D3(BJ) single points of the two unrelaxed fragments, in the DFT code (3 atoms): 11 s on 4 vCPUs (AMD EPYC)."]}